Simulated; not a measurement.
{"formula": "AgCuHgGeS4", "space_group": "I-4", "property": "point defect", "of": {"defect": "S vacancy"}, "method": {"name": "DD-RSH-CAM supercell at one k-point, with the atoms held where r²SCAN left them after a search in PBEsol, and corrected for its size", "program": "VASP 6.6.1, with our DFT code for the band gap and the permittivities, and pydefect 0.10.1 for the correction", "known_error": "Seven anion vacancies' levels were 0.2 eV from measured ones on average."}, "notes": ["Those differ slightly, which adds to the error of any difference between the runs, and can by itself fail a check.", "Charges from +2 to −2 were calculated, in a supercell of 48 atoms whose images lie 10.4 Å apart. There, at one mean-value k-point, away from Γ, VASP relaxed 16 defect structures with PBEsol, and then, with r²SCAN, the best at each charge that the defect held. A relaxation stops, often at its first step in the second functional, once it is predicted to gain under 4 meV more in the first or 8 meV in the second, and that gain is counted. One that runs out of steps may have up to 50 meV left. The size correction (after Kumagai and Oba) uses a static permittivity of 11.8 to 16.1 by axis, from our DFT code's perturbation theory with r²SCAN. That functional gives this crystal a direct gap of only 0.28 eV, so the permittivity is a rough one, from a coarse k-mesh that avoids the points of high symmetry.", "Only the nearest neighbours are listed, so longer bonds may be left out.", "The remaining notes are on the crystal's structure and ground state.", "r²SCAN puts Cu's and Ag's filled d levels too high, so such a compound's gap is typically 0.6 to 1.1 eV too narrow, and can close."], "caution": "Some of these results are doubtful; see the notes after them.", "structure": {"cell": {"a": 5.632, "c": 10.804}, "sites": [["Ag", "2a", 0, 0, 0], ["Cu", "2b", 0, 0, 0.5], ["Hg", "2c", 0, 0.5, 0.25], ["Ge", "2d", 0, 0.5, 0.75], ["S", "8g", 0.2051, 0.2579, 0.6237]], "relaxed_in": "r²SCAN", "starting_structure": "a calculated one from the Open Quantum Materials Database"}, "values": {"host_band_gap_eV": 1.34, "stable_charges": null, "transition_levels": [{"charges": "+2/0", "above_valence_band_eV": null, "below_conduction_band_eV": null}]}, "ground_state": {"method": "r²SCAN", "program": "our DFT code", "energy_above_hull_meV_per_atom": 6, "magnetic_order": "none"}, "notes_on_the_results": {"notes": ["VASP then ran DD-RSH-CAM on five of the defect's structures and on the perfect cell, with the atoms held. Those are the states that were stable in r²SCAN or might become so, and the hybrid hasn't tested any other charge. The valence-band top is the perfect cell's highest level, moved by r²SCAN's step from its k-point to the true top, and the gap of 1.3 eV is DD-RSH-CAM's by our DFT code. These values leave out spin–orbit coupling, which narrows the ground state's gap by 0.03 eV. DD-RSH-CAM's share of exact exchange falls from 100% at short range to 10% at long range, which is the inverse of the crystal's electronic permittivity, and is half way between at 0.4 Å. In our tests DD-RSH-CAM gives Cu₂O its measured gap, but makes those of CuCl, CuBr and CuI 0.5 to 0.8 eV too wide.", "A carrier is widely spread in the hybrid. In so small a cell its exchange with itself and the size correction then make its level too deep, so that isn't settled.", "As the Fermi level rises through the gap, the defect's charge seems to go from +2 to 0. (+2/0) isn't settled, and came out 0.26 eV above the valence-band top and 1.08 eV below the conduction-band bottom. It takes more than one electron at once, but there the charge +1 lies 0.03 eV higher, so near that a negative U isn't shown. No negative state was found to be stable in the gap (though the crossing (0/−1) lies only 0.11 eV inside the conduction band).", "Counting from the valence-band top, the study from r²SCAN's energies, in HSE06's gap of 1.0 eV, has (0/−1) at 1.02 eV. That puts (0/−1) 0.02 eV below HSE06's conduction-band bottom.", "At a charge of +2, its nearest Ge (at first 2.25 Å away) moves about 0.05 Å inwards, its nearest Cu (at first 2.29 Å away) moves about 0.6 Å outwards, its nearest Ag (at first 2.53 Å away) moves about 0.55 Å outwards, and its nearest Hg (at first 2.59 Å away) moves about 0.6 Å outwards. At a charge of 0, one Hg atom nearby moves 1.2 Å towards the site, and then has 1 Ge at 2.69 Å and 2 S at 2.85 Å.", "At a charge of +2, DD-RSH-CAM leaves a force of 1.4 eV/Å, net of any in the perfect cell, on an atom, so that state might gain up to some tenths of an eV by relaxing. At a charge of +2 a carrier has a wide orbital, which in so small a cell gains up to 0.19 eV too much by exchange with itself, so it may be bound that much less.", "That near the valence-band top, and at so high a charge, (+2/0) may not lie in the gap at all, given the error of the correction for the cell's size."]}, "run_times": {"this_property": ["Our DFT code, r²SCAN DFPT permittivity and Born charges with their ground state (8 atoms, 245 k-points, 9×9×9 k-mesh for the density and further k-points of its own for the field's response): 2.2 min on 4 vCPUs (AMD EPYC 9R45).", "Our DFT code, RPA@r²SCAN dielectric matrix at one q-point with its ground state (8 atoms, 4 k-points, 715 empty bands, 150 eV screening cutoff): 7 s on 16 vCPUs (AMD EPYC).", "Our DFT code, DD-RSH-CAM single point (8 atoms, 5×5×5 k-mesh): 43 s on 16 vCPUs (AMD EPYC).", "Our DFT code, DD-RSH-CAM's screened stand-in single point with band energies (8 atoms, 5×5×5 k-mesh, bands at 1 k-point): 99 s on 16 vCPUs (AMD EPYC).", "Our DFT code, r²SCAN single point (8 atoms, 4×4×4 k-mesh): 8 s on 4 vCPUs (Intel Xeon Platinum 8488C).", "Our DFT code, HSE06 single point with band energies (8 atoms, 5×5×5 k-mesh, bands at 1 k-point): 70 s on 16 vCPUs (AMD EPYC).", "Our DFT code, r²SCAN single point with band energies (8 atoms, 5×5×5 k-mesh, bands at 4 k-points): 10 s on 4 vCPUs (AMD EPYC).", "Our DFT code, r²SCAN DFPT permittivity and Born charges with their ground state (8 atoms, 4×4×4 k-mesh): 6.6 min on 4 vCPUs (AMD EPYC).", "Our DFT code, r²SCAN DFPT Γ-point phonons with their ground state (8 atoms, 4×4×4 k-mesh): 6.0 min on 16 vCPUs (AMD EPYC).", "pydefect, finite-size charge corrections, 20 runs: 2 to 3 s each on 4 vCPUs, summing to 43 s.", "Its runs, timed or not, include those on the perfect crystal, and the semilocal search for the defect's structures."]}}